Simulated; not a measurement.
{"material": "amorphous Sn₅₂Zn₃₅W₁₃ oxide", "family": "amorphous oxide semiconductors", "design": {"base": "Sn", "second": "W", "second_percent": 13, "third": "Zn", "third_percent": 35, "fourth": null, "fourth_percent": 0}, "nominal_atomic_percent": {"O": 64.03, "Sn": 18.71, "W": 4.68, "Zn": 12.59}, "method": "One cell of this glass, which learned potentials quenched from the melt and DFT then relaxed. One cell's values scatter about the glass's. Springs kept the hot anions from pairing. So fast a quench leaves more disorder than a real glass has, and the composition may really crystallise or unmix. VASP then calculated the cells in r²SCAN+rVV10 at one k-point, without spin. A cell counts as relaxed if no force is over 0.15 eV/Å. A learned potential proposes how the ions follow a strain or a field, and directions in which it slides are pinned. That can leave one cell's modulus a fifth too high. The moduli are Voigt's averages, an upper bound. Neighbours are counted within 1.32 times the cation's usual distance to its three nearest anions, and their means are over the cations. The mean bond length averages each kind of bond's median. The formation energy is from the elements' crystals and molecules, whose runs had their own cutoff and k-meshes, with no correction. The electrons' responses are plain r²SCAN's. The spectrum is of independent electrons on a finer mesh, with the empty bands raised by HSE06's shift. Tauc's line is fitted where α is 30,000 to 200,000 per cm, and no gap is given where it ends well below the cells' lowest transitions. The index is at 633 nm, from ε∞ in a finite field, with that spectrum's dispersion.", "check_against_measurements": {"summary": "Against measurements on dense films and bulk glasses of oxides and oxynitrides, this method's mean error, and its root-mean-square error in a change, were: density 1% low and 5% (45 cases); Young's modulus 18% low and 21% (29 cases); index 1% high and 3% (34 cases); dielectric constant κ 3% low and 37% (76 cases); Tauc gap 13% low and 23% (31 cases, and 1 with no value). Over amorphous materials of all sorts, they were 1% high and 2% for 50 bond lengths, and 1% high and 13% for 53 coordination numbers. No formation energy or thermal conductivity was compared.", "properties": {"density": {"bar": "met", "least_change_taken_as_resolved": "12%"}, "Young's modulus": {"bar": "missed, with an error in a change of 21% (23% among films), against a bar of 11% and 64% for predicting no change", "least_change_taken_as_resolved": "26%"}, "refractive index": {"bar": "missed, with an error in a change of 4.1% among films, against a bar of 3.5% and 19% for predicting no change", "least_change_taken_as_resolved": "7%"}, "dielectric constant κ": {"bar": "missed, with an error in a change of 37% (45% among films), against a bar of 15% and 90% for predicting no change", "least_change_taken_as_resolved": "57%"}, "mean bond length": {"bar": "missed, with an error in a change of 2.7% among films, against a bar of 2% and 22% for predicting no change", "least_change_taken_as_resolved": "4%"}, "mean coordination number": {"bar": "missed, with an error in a change of 13% (15% among films), against a bar of 10% and 69% for predicting no change", "least_change_taken_as_resolved": "17%"}}}, "atoms_in_the_cell": {"O": 66, "Sn": 19, "W": 5, "Zn": 13}, "density_g_per_cm3": 6.603, "youngs_modulus_gpa": 90.297, "mean_coordination": 5.324, "mean_bond_length_angstrom": 2.018, "formation_energy_ev_per_atom": -1.802, "bulk_modulus_gpa": 98.664, "shear_modulus_gpa": 33.506, "failures": [], "structure_from_the_learned_potential": {"cubic_cell_side_angstrom": 10.872, "positions_angstrom": {"O": [[5.771, 8.653, 8.502], [5.182, 3.518, 9.713], [10.11, 0.566, 0.904], [3.564, 6.112, 8.906], [3.959, 9.958, 0.162], [7.018, 8.437, 0.505], [6.257, 5.711, 0.922], [4.607, 2.571, 4.43], [7.383, 9.061, 4.102], [5.016, 9.935, 5.468], [6.215, 6.002, 9.114], [6.076, 3.857, 7.025], [7.797, 2.906, 9.512], [6.955, 6.608, 3.574], [0.101, 6.43, 8.1], [9.192, 10.689, 3.144], [1.796, 2.211, 0.556], [9.866, 0.266, 6.078], [0.943, 5.348, 5.825], [1.919, 8.239, 9.898], [8.656, 5.694, 9.564], [8.835, 8.651, 8.923], [7.537, 0.486, 0.751], [2.238, 8.889, 4.423], [10.745, 2.788, 5.534], [4.624, 5.14, 5.309], [2.746, 7.13, 6.698], [4.714, 8.15, 3.27], [5.072, 4.431, 2.701], [3.809, 0.145, 3.146], [1.84, 9.91, 1.454], [1.455, 4.24, 9.13], [7.949, 5.933, 6.973], [0.933, 1.689, 7.472], [5.82, 7.397, 6.042], [4.292, 7.466, 0.443], [10.156, 8.61, 0.532], [9.63, 3.916, 7.656], [7.492, 10.142, 6.679], [3.047, 3.747, 6.955], [0.428, 9.483, 7.853], [8.154, 2.136, 6.398], [1.481, 0.14, 9.879], [7.263, 4.092, 4.441], [2.105, 3.353, 4.101], [3.355, 4.741, 0.753], [7.258, 2.984, 1.546], [9.649, 5.546, 4.42], [0.645, 4.938, 2.22], [0.936, 0.307, 3.519], [5.988, 0.376, 9.394], [10.477, 3.388, 10.766], [2.537, 0.559, 5.842], [8.776, 5.972, 1.682], [9.475, 7.957, 5.888], [6.99, 1.241, 3.843], [4.827, 1.673, 0.933], [1.784, 7.363, 1.642], [2.796, 5.864, 3.573], [0.387, 6.001, 10.754], [3.382, 1.461, 8.855], [10.426, 8.099, 3.116], [5.356, 1.431, 6.797], [3.624, 9.806, 7.858], [9.711, 1.247, 8.693], [9.639, 2.963, 2.941]], "Sn": [[9.393, 9.496, 7.182], [7.405, 4.494, 8.436], [0.101, 1.523, 10.293], [1.952, 10.852, 7.888], [5.609, 10.449, 7.53], [2.129, 5.478, 7.619], [10.645, 6.73, 1.646], [3.233, 0.936, 10.819], [4.719, 5.488, 10.424], [10.778, 9.908, 2.155], [0.097, 4.041, 3.93], [7.232, 4.795, 2.526], [10.385, 4.831, 9.329], [6.417, 2.535, 5.366], [1.526, 4.265, 0.468], [8.552, 1.502, 2.244], [6.496, 1.971, 10.649], [9.934, 6.019, 6.357], [4.487, 2.866, 7.957]], "W": [[2.467, 10.611, 4.215], [9.872, 1.962, 6.955], [3.81, 4.431, 3.941], [2.704, 8.443, 0.569], [5.763, 8.53, 4.662]], "Zn": [[8.485, 9.692, 0.105], [1.933, 2.527, 5.903], [6.591, 5.639, 5.468], [8.745, 7.484, 3.956], [2.18, 7.016, 4.916], [7.277, 7.467, 8.223], [5.854, 7.478, 1.839], [5.175, 1.523, 2.844], [5.734, 9.486, 10.358], [4.018, 7.825, 7.961], [10.859, 8.147, 9.406], [8.153, 10.765, 4.817], [7.788, 6.668, 0.07]]}}, "structure_relaxed_by_dft": {"cubic_cell_side_angstrom": 10.851, "positions_angstrom": {"O": [[5.747, 8.642, 8.51], [5.163, 3.506, 9.709], [10.125, 0.609, 0.92], [3.548, 6.091, 8.908], [3.972, 9.926, 0.191], [7.017, 8.419, 0.529], [6.276, 5.675, 0.897], [4.582, 2.571, 4.419], [7.337, 9.079, 4.064], [4.97, 9.926, 5.471], [6.193, 5.983, 9.069], [6.065, 3.859, 6.996], [7.764, 2.872, 9.442], [6.949, 6.603, 3.557], [0.099, 6.434, 8.08], [9.182, 10.667, 3.139], [1.789, 2.206, 0.556], [9.849, 0.258, 6.064], [0.937, 5.305, 5.835], [1.961, 8.212, 9.894], [8.637, 5.662, 9.553], [8.793, 8.646, 8.923], [7.555, 0.477, 0.706], [2.187, 8.892, 4.431], [10.735, 2.746, 5.532], [4.594, 5.148, 5.274], [2.755, 7.117, 6.674], [4.678, 8.103, 3.296], [5.095, 4.427, 2.687], [3.816, 0.133, 3.141], [1.854, 9.902, 1.472], [1.455, 4.226, 9.108], [7.967, 5.912, 6.945], [0.905, 1.712, 7.537], [5.867, 7.395, 6.056], [4.306, 7.428, 0.473], [10.154, 8.607, 0.519], [9.608, 3.855, 7.669], [7.46, 10.1, 6.668], [3.053, 3.74, 6.94], [0.432, 9.456, 7.848], [8.12, 2.11, 6.368], [1.469, 0.11, 9.875], [7.26, 4.083, 4.43], [2.093, 3.331, 4.072], [3.342, 4.726, 0.773], [7.26, 2.968, 1.517], [9.656, 5.556, 4.389], [0.63, 4.909, 2.209], [0.932, 0.363, 3.496], [5.959, 0.383, 9.379], [10.44, 3.378, 10.729], [2.498, 0.581, 5.845], [8.771, 5.959, 1.66], [9.466, 7.977, 5.872], [6.973, 1.238, 3.817], [4.818, 1.67, 0.929], [1.769, 7.351, 1.66], [2.765, 5.846, 3.538], [0.397, 5.996, 10.733], [3.359, 1.465, 8.859], [10.407, 8.097, 3.111], [5.34, 1.427, 6.784], [3.607, 9.792, 7.851], [9.651, 1.154, 8.678], [9.582, 2.981, 2.946]], "Sn": [[9.372, 9.502, 7.194], [7.394, 4.49, 8.407], [0.096, 1.519, 10.237], [1.944, 10.842, 7.883], [5.588, 10.429, 7.528], [2.138, 5.465, 7.599], [10.627, 6.714, 1.654], [3.215, 0.914, 10.823], [4.717, 5.468, 10.42], [10.765, 9.904, 2.14], [0.101, 4.016, 3.93], [7.254, 4.773, 2.513], [10.374, 4.835, 9.306], [6.395, 2.528, 5.343], [1.515, 4.246, 0.469], [8.548, 1.487, 2.219], [6.486, 1.965, 10.623], [9.932, 6.056, 6.319], [4.484, 2.854, 7.949]], "W": [[2.451, 10.613, 4.205], [9.83, 1.964, 6.967], [3.798, 4.417, 3.899], [2.726, 8.418, 0.6], [5.739, 8.527, 4.669]], "Zn": [[8.477, 9.657, 0.025], [1.917, 2.536, 5.906], [6.564, 5.621, 5.449], [8.716, 7.516, 3.933], [2.203, 7.017, 4.886], [7.219, 7.453, 8.134], [5.863, 7.436, 1.865], [5.172, 1.509, 2.829], [5.743, 9.467, 10.36], [3.989, 7.818, 7.987], [0.01, 8.137, 9.406], [8.149, 10.758, 4.817], [7.779, 6.676, 0.049]]}}, "run_times": ["melt and quench on the learned potential PET-MAD-S 1.6 (with VASP's single points, to correct its pressure), 6 runs (97 to 103 atoms): 2,239 to 4,093 s each on 16 vCPUs (AMD EPYC, Intel Xeon).", "r²SCAN+rVV10 relaxation in VASP, 6 runs (97 to 103 atoms): 701 to 4,684 s each on 16 vCPUs (AMD EPYC, Intel Xeon).", "r²SCAN response to a field in VASP, 4 runs (97 to 103 atoms): 1,435 to 3,491 s each on 16 vCPUs (AMD EPYC, Intel Xeon).", "r²SCAN+rVV10 force constants in VASP, 4 runs (97 to 103 atoms): 1,844 to 2,873 s each on 16 vCPUs (AMD EPYC).", "r²SCAN+rVV10 elastic constants in VASP, 6 runs (97 to 103 atoms): 2,236 to 7,386 s each on 16 vCPUs (AMD EPYC, Intel Xeon).", "HSE06 levels in VASP, 4 runs (97 to 103 atoms): 238 to 402 s each on 16 vCPUs (AMD EPYC, Intel Xeon).", "r²SCAN optical spectrum in VASP, 4 runs (97 to 103 atoms): 1,556 to 2,175 s each on 16 vCPUs (AMD EPYC, Intel Xeon)."]}